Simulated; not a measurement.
{"film": "amorphous InGaZnO₄", "defect": "one added H", "method": "Plane-wave PAW DFT in VASP 6.6.1, with the potentials In_d, Ga_d_GW, Zn, O and H, at 450 eV, in a periodic amorphous cell of about 72 metal atoms, made self-consistent at the one k-point (¼, ¼, ¼). Each run begins with a rough one in PBEsol, which in a charged cell gives a BRMIX warning, as it starts from neutral atoms. Every run is a single point at a structure that r²SCAN relaxed in our DFT code, in a cell that a learned potential had quenched. A defect's structure is a minimum from a search about one site. It needn't be the lowest there, nor its charge the stable one. The cell has one defect for about 100 O, and a uniform background cancels any charge. Its O are matched to the perfect film's by the least movement, which also names any vacant site, and a distance from the defect is from the nearest of that site and its H. r²SCAN and LAK are meta-GGAs, and HSE06 is a screened hybrid. A shift is a core electron's binding energy, as XPS sees it, less its element's mean in the perfect cell. An initial-state shift has no hole, and is that of the depth of r²SCAN's 1s level, for the metals too. A shift with the hole comes from the cost in total energy of taking an electron from one atom's O 1s, In 3d, Ga 2p or Zn 2p shell and out of the cell, while the valence electrons relax, without spin, and the atoms and the other core electrons are held. That cost less the 1s level's depth is set against its mean over eight O, or two atoms of that metal, drawn at random from the perfect cell, and the difference is added to the initial-state shift. A defect's cell is aligned with the perfect one on the levels of the half of the atoms that lie furthest from the defect. The atoms described are any hydroxyl's O, the nearest metal to any H on metal and, where electrons are trapped, the nearby metal or pair of metals whose spheres gain most s electrons in r²SCAN. Beside an H, those must also match the metals that hold the electrons in our DFT code. If that leaves no O or no metal, the most changed one is added, which is that within 4 Å whose 1s level the defect moves most, up or down. In, Ga and Zn count as bonded to O within 2.65, 2.35 and 2.5 Å, and to H within 2.45, 2.2 and 2.25, and H to O within 1.3.", "film's_making": "The film is modelled by 8 cubic, periodic and stoichiometric cells of 168 atoms, with no surface and no hydrogen of their own. A learned potential cooled each from a melt, at 10 K/ps from 1,900 to 700 K, at no pressure. r²SCAN relaxed the cells to zero pressure, though a cube keeps a shear stress of about 1 GPa, and aged them: it put a vacancy (neutral, and +2) or a proton at each O, or a hydride beside each metal atom, relaxed, undid that and relaxed again, and kept any form that was over 0.04 eV lower with no O–O or metal–metal bond. A wider search can still find lower ones. A sputtered or ALD film isn't made so, and its structure may differ.", "known_errors": "An initial-state shift can have the wrong sign beside a defect: in our first 450 or so defects, r²SCAN's hole added 0.4 to 1.0 eV at a hydroxyl, and took 0.3 to 1.0 eV from a metal with trapped electrons, 0.2 ± 0.1 from a hydride's metal and 0.1 ± 0.2 from an O beside a vacancy. Beside a charged defect that was alone, with no free carriers, the shifts would be roughly 0.2 eV higher for each positive charge and lower for each negative one, which can be 100% of them, and that isn't added. The few drawn atoms leave the zero of the shifts with a hole unsure by about 0.04 eV, or 8% of a shift of 0.5 eV. In five defects' cells, a cutoff of 600 eV or four k-points moved r²SCAN's shifts by at most 0.01 eV, or 2% of their mean size. Between gases, such shifts were within about 5% of those of PySCF with all electrons, though each metal had only two or three gases. No larger cell was tried, and no second code has repeated a film.", "lab_check": "Against hydroxyls' measured O 1s shifts in eight crystalline hydroxides and oxyhydroxides, r²SCAN's were 14% (0.16 eV) off on average, mostly too small, which passes our bar of 25%. LAK's and HSE06's were 12% off. In amorphous InGaZnO₄, ZnGa₂O₄ and ZnAl₂O₄, seven separations of O 1s from a metal's line, less the same in that metal's own oxide, were 92% (0.23 eV) off in r²SCAN, which misses that bar, though the sources themselves scatter by 0.1 to 0.3 eV. The shifts of metal–metal bonds in GaSe and InSe had the right sign and were 33% too small, but are too few for a test. No shift at a vacancy or a hydride was checked.", "series": "XPS shifts: added H atoms in amorphous InGaZnO₄", "cell": {"name": "cell 7, site 126", "atoms_with_no_defect": "In24 Ga24 Zn24 O96", "side_Å": 12.85, "film's_density_g/cm³": 5.84}, "charge": "−1", "hydrogen_is": "H on metal", "atoms_within_4_Å_of_the_defect_or_described_below,_by_their_numbers_in_this_cell,_xyz_in_Å": "H 168: 0.00 0.00 0.00; Zn 50: -0.29 0.27 -1.54; In 13: 1.29 -1.39 1.01; O 106: 1.53 2.06 0.47; O 122: -0.04 -0.73 2.51; O 115: -2.40 -0.70 -0.79; O 72: 0.73 -2.58 -0.61; O 141: 1.54 0.77 -2.25; Zn 59: -1.26 -2.35 -0.98; O 126: -1.39 1.70 2.02; In 14: -2.82 0.73 0.72; O 76: 3.00 -0.47 0.33; O 97: -0.74 -1.23 -2.82; Ga 47: 2.18 2.16 -1.18; O 147: -1.47 -2.79 0.96; O 100: -1.52 1.53 -2.49; In 17: -0.03 3.26 1.17; Ga 33: -1.54 -1.81 2.53; Ga 40: -0.05 0.97 3.39; O 93: -0.27 3.72 -0.99; In 11: 3.35 1.36 1.38; O 94: 1.04 2.45 2.94; Ga 46: -1.90 3.10 -1.60; O 131: -2.97 -0.62 2.57; O 118: -2.91 2.73 -0.13", "about_this_form": ["This form came from a search for H on metal, which usually isn't the lowest at this charge: in r²SCAN a hydroxyl beside a metal–metal bond is often lower."], "atoms": [{"line": "O 1s of atom 115", "is": "the most changed O within 4 Å", "neighbours_(and_how_many_O_each_metal_has)": "Ga at 1.90 Å (5 O), Zn at 2.01 Å (5 O), In at 2.12 Å (6 O), Zn at 2.44 Å (4 O), In at 2.64 Å (6 O)", "from_the_defect_Å": 2.62, "in_the_perfect_film": "Zn at 1.87 Å (4 O), Zn at 1.97 Å (5 O), In at 2.04 Å (6 O)", "moved_from_there_Å": 1.52, "initial-state_shift_in_r²SCAN_eV": -0.32, "of_which_the_change_from_the_perfect_film_eV": 0.39, "shift_with_the_hole_eV": {"r²SCAN": -0.55, "LAK": -0.57, "HSE06": -0.55}}, {"line": "Zn 2p of atom 50", "is": "the nearest metal to an H on metal", "neighbours": "O at 2.00, 2.02, 2.03 and 2.44 Å; H at 1.59 Å; nearest metal Zn at 2.85 Å", "from_the_defect_Å": 1.59, "in_the_perfect_film": "O at 1.87, 1.91, 1.98 and 2.04 Å; nearest metal Zn at 2.83 Å", "moved_from_there_Å": 0.24, "initial-state_shift_in_r²SCAN_eV": 0.42, "of_which_the_change_from_the_perfect_film_eV": 0.63, "shift_with_the_hole_eV": {"r²SCAN": 0.07, "LAK": 0.08, "HSE06": 0.04}}], "other_atoms_within_4_Å": {"columns": "the atom (and its neighbours), its distance from the defect in Å, its initial-state shift in r²SCAN, and the change in that from the perfect film, in eV", "rows": ["In 13 (4 O and 1 H, was 4 O) 2.15 -0.17 -0.02", "O 106 (In2Ga) 2.61 -0.50 -0.15", "O 122 (InGa2) 2.62 -0.03 -0.04", "O 72 (InGaZn) 2.75 -0.48 0.06", "O 141 (Ga2Zn) 2.83 0.48 0.01", "Zn 59 (5 O) 2.84 -0.02 0.29", "O 126 (In3Ga) 2.98 -0.29 0.13", "In 14 (6 O) 3.00 0.05 0.36", "O 76 (In3) 3.06 -0.50 0.02", "O 97 (InGaZn2) 3.17 0.45 0.09", "Ga 47 (4 O) 3.29 -0.17 -0.03", "O 147 (Ga2Zn) 3.30 -0.24 0.00", "O 100 (GaZn2) 3.30 0.23 0.22", "In 17 (6 O) 3.46 0.08 -0.02", "Ga 33 (4 O) 3.47 0.08 0.00", "Ga 40 (5 O) 3.53 -0.27 0.04", "O 93 (InGa2) 3.85 0.14 0.04", "In 11 (6 O) 3.87 -0.48 -0.15", "O 94 (InGa2) 3.96 -0.28 -0.04", "Ga 46 (4 O) 3.97 -0.08 0.18", "O 131 (In2GaZn) 3.97 0.42 0.13", "O 118 (InGa2) 3.99 0.09 0.06"]}, "initial-state_shifts_in_r²SCAN_of_the_cell's_96_O": {"mean_change_from_the_perfect_film_of_the_14_within_4_Å_eV": 0.07, "greatest_eV": {"here": 0.81, "at_the_same_sites_in_the_perfect_film": 0.81}, "number_over_+0.8_eV": {"here": 1, "at_the_same_sites_in_the_perfect_film": 1}}, "rough_addition_to_the_shifts_beside_the_defect_if_it_were_alone,_with_no_background_or_free_carriers,_as_a_point_charge_in_the_film's_calculated_static_permittivity_eV": -0.2, "mean_seconds_for_one_hole_on_16_vCPUs,_with_the_last_two_starting_from_r²SCAN's_orbitals": {"the start in PBEsol": 196, "r²SCAN": 384, "LAK": 423, "HSE06": 2318}, "run_times": ["r²SCAN ground state, with core levels and field gradients, in VASP, 2 runs (168 to 169 atoms): 447 to 541 s each on 16 vCPUs (AMD EPYC, Intel Xeon).", "single points with a core hole in r²SCAN, then LAK, then HSE06, in VASP, 2 runs (169 atoms): 2,767 to 3,879 s each on 16 vCPUs (AMD EPYC).", "LAK ground state, with core levels and field gradients, in VASP (169 atoms): 584 s on 16 vCPUs (Intel Xeon).", "HSE06 ground state, with core levels and field gradients, in VASP (169 atoms): 3,504 s on 16 vCPUs (AMD EPYC)."]}